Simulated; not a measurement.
{"formula": "ScFeCo2", "space_group": "R-3m", "property": "electric field gradients and quadrupole couplings", "method": {"name": "r²SCAN", "program": "dft", "known_error": "In our tests on 74 crystals, none a known magnet or with a U, 83 quadrupole couplings lay typically 10% from the measured ones, but small ones can be far off, and in four salts with nearly degenerate d orbitals Fe's Mössbauer splittings were mostly 1.6 to 3 times too large."}, "notes": ["The gradients are for atoms at rest. Vzz is the tensor's principal value of largest size. A coupling is the size of eQVzz/h, for the isotope's tabulated quadrupole moment Q (Stone, IAEA, INDC(NDS)-0833, 2021). A site's number counts its element's sites in the structure's order.", "The gradients are those of the magnetic state, whose order, uneven filling of the orbitals or slight distortion can give a site a gradient or an asymmetry that the structure's symmetry forbids. Where it makes a site's atoms differ, the largest is given. An NQR line leaves out the hyperfine field of that order, which would split it.", "The remaining notes are on the crystal's structure and ground state.", "r²SCAN puts the magnetic metals Cr, Fe and Co too low in energy beside many of their compounds, so one that has been made can seem unstable, most of all where that element is among its competing phases.", "r²SCAN can give a metal moments that are too large, or that the real one lacks, and can choose the wrong order."], "caution": "Some of these results are doubtful; see the notes after them.", "values": {"sites": {"Sc1": {"Vzz_1e21_V_per_m2": 3.26, "asymmetry": 0.0, "Vzz_axis": "along c", "isotope": "45Sc", "quadrupole_coupling_size_MHz": 17.3, "highest_NQR_line_MHz": 3.72}, "Sc2": {"Vzz_1e21_V_per_m2": 0.89, "asymmetry": 0.0, "Vzz_axis": "along c", "isotope": "45Sc", "quadrupole_coupling_size_MHz": 4.71, "highest_NQR_line_MHz": 1.01}, "Fe1": {"Vzz_1e21_V_per_m2": -4.24, "asymmetry": 0.0}, "Fe2": {"Vzz_1e21_V_per_m2": -5.05, "asymmetry": 0.0}, "Co": {"Vzz_1e21_V_per_m2": 5.73, "asymmetry": 0.52, "isotope": "59Co", "quadrupole_coupling_size_MHz": 58.2, "highest_NQR_line_MHz": 12.1}}}, "structure": {"cell": {"a": 4.93, "c": 23.241}, "sites": [["Sc", "3a", 0, 0, 0], ["Sc", "6c", 0, 0, 0.1425], ["Fe", "3b", 0, 0, 0.5], ["Fe", "6c", 0, 0, 0.3344], ["Co", "18h", 0.1642, 0.8358, 0.2499]], "relaxed_in": "r²SCAN", "starting_structure": "a calculated one from the Alexandria database"}, "ground_state": {"method": "r²SCAN", "program": "dft", "energy_above_hull_meV_per_atom": 41, "magnetic_order": "ferromagnetic"}, "notes_on_the_results": {"notes": ["At Fe1, Fe2 and Co, a coarser mesh of k-points may change the gradient by up to a quarter, or by 0.04 × 10²¹ V/m² where it is small."]}, "run_times": {"this_property": ["r²SCAN single point with electric field gradients, 2 runs (12 atoms, spin-polarised): 29 s (500 k-points) and 48 s (1,323 k-points) on 16 vCPUs (AMD EPYC)."]}}